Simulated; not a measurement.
{"formula": "CoMnS3", "space_group": "P-1", "property": "relaxed structure and formation energy", "method": {"name": "r²SCAN", "program": "dft", "known_error": "On magnetic metals in our tests, it missed measured formation enthalpies by 0.08 eV per atom and volumes by 2% on average. Its competing phases and elements may have used any of our builds. Put on one zero, their energies agreed within 0.13 meV per atom in nine of ten, but about one magnetic run in fifty ended in another state."}, "notes": ["A learned potential took the relaxation's first steps, and DFT finished it. No distortion of lower symmetry was looked for, except any that an order of spins or orbitals brings, so the crystal may be unstable against one.", "The hull is built from a list of measured and predicted phases of these elements, in the same method. Most of those were relaxed by a learned potential and then loosely by DFT, which in a few left the potential's cell as it was.", "In our tests the cohesive energies of 22 transition metals missed by 0.4 eV per atom on average, and a compound carries its elements' errors in proportion.", "A label such as S1 counts that element's sites, in the structure's order.", "Our list of phases has no other structure of this formula, so none was compared.", "r²SCAN can give a metal moments that are too large, or that the real one lacks, and can choose the wrong order."], "caution": "Some of these results are doubtful; see the notes after them.", "values": {"formation_energy_eV_per_atom": -0.652, "energy_above_hull_meV_per_atom": 73, "cohesive_energy_eV_per_atom": 4.02, "band_gap_eV": 0.0, "states_at_fermi_level_per_eV_per_atom": 0.15, "unenhanced_sommerfeld_coefficient_mJ_per_K2_per_mol_of_atoms": 0.36, "density_g_per_cm3": 4.24, "volume_Å3_per_atom": 16.46, "magnetic_order": "antiferromagnetic", "kind_of_order_is_decided_in_this_method": true, "net_moment_μB_per_formula_unit": 0.0, "dimensions_of_bonding": 3, "is_polar": false, "nearest_neighbours_Å": {"Co–S": 2.23, "Mn–S": 2.26}, "neighbours": {"Co": "6 S at 2.23 to 2.33 Å and 1 Mn at 2.94 Å [CoS₆ octahedron, angles 81 to 100°]", "Mn": "6 S (5 at 2.26 to 2.45 and 1 at 2.85 Å) and 1 Co at 2.94 Å [MnS₆ octahedron, uneven bonds, angles 79 to 99°]", "S1": "3 Co (2 at 2.30 and 1 at 2.33 Å) and 2 Mn at 2.45 and 2.85 Å", "S2": "3 Co (1 at 2.23, 1 at 2.24 and 1 at 2.25 Å) and 1 Mn at 2.43 Å", "S3": "3 Mn (1 at 2.26, 1 at 2.32 and 1 at 2.42 Å)"}, "shortest_distances_of_other_pairs_Å": {"Mn–Mn": 3.24, "Co–Co": 3.27}, "lowest_mixture_of_other_formulas": [{"formula": "CoS2", "space_group": "Pa-3", "share_of_atoms": 0.6, "formation_energy_eV_per_atom": -0.46, "structure_is_from": "the Materials Project"}, {"formula": "MnS", "space_group": "F-43m", "share_of_atoms": 0.4, "formation_energy_eV_per_atom": -1.12, "structure_is_from": "the Materials Project"}], "energy_above_that_mixture_meV_per_atom": 73}, "structure": {"cell": {"a": 3.41, "b": 5.847, "c": 8.578, "alpha": 74.91, "beta": 85.49, "gamma": 88.59}, "sites": [["Co", "2i", 0.2466, 0.2375, 0.0097], ["Mn", "2i", 0.2279, 0.3545, 0.6558], ["S", "2i", 0.2267, 0.5391, 0.1378], ["S", "2i", 0.2657, 0.9771, 0.8578], ["S", "2i", 0.2685, 0.7438, 0.5022]], "relaxed_in": "r²SCAN", "before_relaxation": {"source": "a calculated one from the Alexandria database", "space_group": "P2_1/m", "cell": {"a": 5.926, "b": 3.315, "c": 8.043, "beta": 104.31}, "sites": [["Co", "2e", 0.2275, 0.25, 0.4834], ["Mn", "2e", 0.3649, 0.25, 0.835], ["S", "2e", 0.5328, 0.25, 0.3481], ["S", "2e", 0.7394, 0.25, 1], ["S", "2e", 0.9824, 0.25, 0.654]]}}, "notes_on_the_results": {"notes": ["The states at the Fermi level are averaged over about 0.1 eV. Its bands overlap so little that this average may be what gives it most of them, so they and the Sommerfeld coefficient are only rough.", "The crystal's relaxation began in space group P2_1/m with 10 atoms in the primitive cell, and didn't keep that symmetry.", "Through its 6 S, Co shares a face with 1 Mn, edges with 6 Co, and corners with 6 Mn. Through its 6 S, Mn shares a face with 1 Co, edges with 4 Mn, and corners with 6 Co.", "The formation energy is relative to ferromagnetic fcc Co (lower in r²SCAN than its usual form), antiferromagnetic δ-Mn (lower in r²SCAN than its usual form) and orthorhombic S₈.", "The MnS in the mixture lies 45 meV per atom below its usual form, which is in space group Fm-3m (COD 9008675).", "Against the structure on which the magnetic orders were first compared, the lowest one's relaxation strains the crystal by up to 4.7% and shifts atoms by up to 0.11 Å.", "It has no gap, as the valence and conduction bands overlap, by at least 0.12 eV.", "Its bands, in r²SCAN, touch or overlap only slightly, and that functional can close a real gap."]}, "run_times": {"relaxation_and_ground_state": ["The learned potential PET-OMat, first guess at the structure, which DFT may not use (10 atoms): 8 s on 4 vCPUs (AMD EPYC).", "r²SCAN single point (10 atoms, 60 k-points, spin-polarised): 8 s on 4 vCPUs (AMD EPYC).", "r²SCAN single point, 42 runs (spin-polarised): from 7 s (10 atoms, 210 k-points, light settings) to 31 s (20 atoms, 105 k-points, light settings) on 16 vCPUs (AMD EPYC), summing to 9.1 min.", "r²SCAN relaxation, 3 runs (spin-polarised): from 26 s (20 atoms, 140 k-points, 5 steps) to 50 s (20 atoms, 147 k-points, 9 steps) on 16 vCPUs (AMD EPYC), summing to 1.7 min.", "r²SCAN single point with band energies, 3 runs (20 atoms, 288 k-points, spin-polarised): from 41 s (bands at 15 k-points) to 2.1 min (bands at 384 k-points) on 16 vCPUs (AMD EPYC), summing to 3.5 min.", "Together these used 3.8 vCPU-hours."]}}